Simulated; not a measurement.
{"formula": "La2Ni2SbAs", "space_group": "P-6m2", "property": "surface energy and work function", "of": {"face": "(1 0 -1 1)", "terminations": ["La, with Ni at 0.33 Å beneath it as cut", "Ni, with Sb at 1.13 Å beneath it as cut"]}, "method": {"name": "r²SCAN on a slab", "program": "dft", "known_error": "In our r²SCAN tests, work functions were 0.2 eV too low on average and up to 0.7 (37 faces of 16 crystals), and five elements' mean surface energies within 21% of measurement; compounds' are untested."}, "notes": ["The slab has no spin, so any moment that Ni would take up at the face is left out.", "The surface stress is rough: in our test on one face of a metal, it went from 0.8 to 1.9 N/m with the mesh and the thickness.", "The cut breaks 17.8 La–Ni (3.18 to 3.32 Å), 7.6 La–As (3.18 Å), 5.1 La–Sb (3.32 Å), 2.5 La–La (4.00 Å), 2.5 Ni–As (2.47 Å) and 2.5 Ni–Sb (2.47 Å) bonds per nm², for the two new faces together.", "The slab's two sides differ, so its energy and stress are their means, and any pair of numbers is in the order of the terminations.", "The slab is bare and stoichiometric. A learned potential (PET-OMat) chose its cut and starting positions, from which r²SCAN relaxed it, with its middle held. A reconstruction may have been missed, and no other thickness was tried.", "The values leave out spin–orbit coupling."], "caution": "Some of these results are doubtful; see the notes after them.", "structure": {"cell": {"a": 4.272, "c": 8.443}, "sites": [["La", "2g", 0, 0, 0.2369], ["Ni", "1c", "1/3", "2/3", 0], ["Ni", "1f", "2/3", "1/3", 0.5], ["Sb", "1d", "1/3", "2/3", 0.5], ["As", "1e", "2/3", "1/3", 0]], "relaxed_in": "r²SCAN", "starting_structure": "a calculated one from the Open Quantum Materials Database", "slab": {"atoms": 30, "thickness_A": 16.9, "surface_cell": {"a": 4.27, "b": 9.46, "gamma": 77.0}}}, "values": {"mean_surface_energy_J_per_m2": 1.19, "work_function_eV": [2.25, 3.94], "mean_tensile_surface_stress_averaged_over_directions_N_per_m": 0.8, "outer_atoms_move_out_from_slab_middle_A": [{"La": -0.38}, {"Ni": -0.9}]}, "ground_state": {"method": "r²SCAN", "program": "dft", "energy_above_hull_meV_per_atom": 71, "magnetic_order": "none"}, "notes_on_the_results": {"notes": ["Those differ slightly, which adds to the error of any difference between the runs, and can by itself fail a check.", "Relaxing forms new La–Ni bonds of 2.43 Å in place of severed ones.", "It moves Ni atoms by up to 1.7 Å, so the values are of a face that has rearranged, and may no longer end as it was cut.", "Another cut of this face gives 1.12 J/m², as the mean of its two sides."]}, "run_times": {"this_property": ["The learned potential PET-OMat, first guess at the structure, which DFT may not use (6 atoms): 11 s on 4 vCPUs (AMD EPYC).", "The learned potential PET-OMat, screening and relaxations of candidate slabs, 3 runs (at most 112 atoms): from 22 s (1 face) to 4.8 min (13 faces) on 16 vCPUs, summing to 6.2 min.", "r²SCAN relaxation in a fixed cell, 4 runs (cell with vacuum): from 38 s (12 atoms, 81 k-points, 5 steps) to 5.5 min (60 atoms, 20 k-points, 5 steps) on 16 vCPUs (Intel Xeon), summing to 13 min.", "r²SCAN single point, 5 runs: from 37 s (12 atoms, 832 k-points) to 10 min (60 atoms, 42 k-points, cell with vacuum) on 16 vCPUs, summing to 16 min.", "r²SCAN single point, 4 runs: from 43 s (6 atoms, 1,352 k-points) to 4.9 min (6 atoms, 1,560 k-points) on 4 vCPUs (Intel Xeon), summing to 12 min.", "r²SCAN relaxation in a fixed cell (24 atoms, 45 k-points, cell with vacuum, 7 steps): 5.5 min on 16 vCPUs (AMD EPYC).", "r²SCAN single point (24 atoms, 104 k-points, cell with vacuum): 5.3 min on 16 vCPUs (Intel Xeon).", "Together these used 13 vCPU-hours.", "These runs were for 5 cuts of its faces together."]}}